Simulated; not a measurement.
{"formula": "AgCuInGaTe4", "space_group": "I-4", "property": "point defect", "of": {"defect": "N on Te's site"}, "method": {"name": "r²SCAN+rVV10 supercell at one k-point, searched from several starting structures in PBEsol, corrected for its size, and set against HSE06's band edges", "program": "VASP 6.6.1, with our DFT code for the band edges and the permittivity, and pydefect 0.10.1 for the correction", "known_error": "Twenty-four acceptors' levels were 0.26 eV from measured ones on average, and mostly too deep; formation energies were 0.5 eV off for Schottky and Frenkel pairs, nearly all in halides, and a like calculation of neutral oxygen vacancies was 0.8 eV off."}, "notes": ["Charges from +1 to −1 were calculated, in a supercell of 48 atoms whose images lie 11.6 Å apart. There, at one mean-value k-point, away from Γ, VASP relaxed eight defect structures with PBEsol, and then, with r²SCAN+rVV10, the best at each charge that the defect held. A relaxation stops, often at its first step in the second functional, once it is predicted to gain under 4 meV more in the first or 8 meV in the second, and that gain is counted. One that runs out of steps may have up to 50 meV left. The size correction (after Kumagai and Oba) uses a static permittivity of 12.8 to 13.4 by axis.", "N₂ is taken as no richer than at 1000 K and 1 bar, and all else is at 0 K.", "Only the nearest neighbours are listed, so longer bonds may be left out.", "The remaining notes are on the crystal's structure and ground state.", "r²SCAN+rVV10 puts Cu's and Ag's filled d levels too high, so such a compound's gap is typically 0.6 to 1.1 eV too narrow, and can close.", "With spin–orbit coupling a gap in r²SCAN+rVV10 is usually too narrow, so it needn't be nearer the real one than the gap without."], "structure": {"cell": {"a": 6.256, "c": 12.25}, "sites": [["Ag", "2a", 0, 0, 0], ["Cu", "2c", 0, 0.5, 0.25], ["In", "2d", 0, 0.5, 0.75], ["Ga", "2b", 0, 0, 0.5], ["Te", "8g", 0.2241, 0.2581, 0.3744]], "relaxed_in": "r²SCAN+rVV10", "starting_structure": "a calculated one from the Materials Project"}, "values": {"host_band_gap_eV": 1.1, "stable_charges": [0, -1], "transition_levels": [{"charges": "0/-1", "above_valence_band_eV": 0.03, "below_conduction_band_eV": 1.08, "kind": "shallow acceptor"}], "formation_energy_with_fermi_level_at_valence_band_top_eV": {"0": 3.04, "-1": 3.07}, "formation_energy_with_fermi_level_in_mid_gap_eV": 2.52, "growth_for_these_energies": {"favours_the_defect": "most", "chemical_potentials_from_elements_at_0_K_eV": {"N": -1.03, "Te": -0.42}, "in_equilibrium_with": ["the phases into which the crystal would decompose, in its place", "elemental Ag", "N₂ gas at 1000 K and 1 bar", "solid AgInTe₂ from the Materials Project", "solid CuGaTe₂ from the Materials Project", "solid GaTe from the Materials Project", "solid CuInTe₂ from the Materials Project"]}}, "ground_state": {"method": "r²SCAN+rVV10", "program": "our DFT code", "energy_above_hull_meV_per_atom": 5, "magnetic_order": "none"}, "notes_on_the_results": {"notes": ["Aligned by the mean electrostatic potential, HSE06's valence-band top lies 0.35 eV below r²SCAN+rVV10's, and its conduction-band bottom 0.18 eV above r²SCAN+rVV10's, whose gap is 0.57 eV with the supercell's settings. These values leave out spin–orbit coupling, which narrows the ground state's gap by 0.18 eV. Unless it is said below, a deep level stays put while those edges move, so its depth changes by that edge's shift.", "The level (0/−1) is shallow: no deeper state of its hole was found by a search that began in PBEsol, and a hydrogen-like model with a calculated band mass of 0.31 free-electron masses binds it by roughly 0.025 eV.", "At a charge of −1, it has 1 Ga at 1.91 Å, 1 Cu at 1.94 Å, 1 In at 2.15 Å and 1 Ag at 2.27 Å, where Te had 1 Cu at 2.57 Å, 1 Ga at 2.63 Å, 1 Ag at 2.76 Å and 1 In at 2.81 Å, and lies 0.3 Å off the site, and one Cu atom has moved 0.8 Å towards the defect's site.", "These energies put the crystal 5 meV per atom above its competing phases of other formulas, which is within the functional's error, so it is taken as level with them, which narrows the chemical potentials' range or fixes them."]}, "run_times": {"this_property": ["Our DFT code, r²SCAN single point, 2 runs (8 atoms): 13 s (36 k-points) and 27 s (144 k-points) on 4 vCPUs (Intel Xeon Platinum 8488C).", "Our DFT code, r²SCAN single point with band energies, 3 runs (8 atoms): from 14 s (5×5×5 k-mesh, bands at 3 k-points) to 46 s (75 k-points, bands at 4 k-points) on 4 vCPUs, summing to 1.7 min.", "Our DFT code, HSE06 single point with band energies (8 atoms, 75 k-points, bands at 1 k-point): 69 s on 16 vCPUs (Intel Xeon).", "Our DFT code, r²SCAN DFPT Γ-point phonons, permittivity and Born charges with their ground state (8 atoms, 144 k-points, further k-points of its own for the field's response): 2.8 min on 16 vCPUs (Intel Xeon).", "pydefect, finite-size charge corrections, 7 runs: 2 to 3 s each on 4 vCPUs (AMD EPYC), summing to 20 s.", "Its runs, timed or not, include those on the perfect crystal, and any on an element, but not those behind its hull of competing phases."]}}